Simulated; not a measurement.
{"formula": "RbPdAsS4", "space_group": "I4/mcm", "property": "effective masses", "method": {"name": "r²SCAN+rVV10 without spin–orbit coupling or phonons, as the bare bands' conductivity masses, averaged over each edge's carriers at 300 K", "program": "The DFT code and BoltzTraP2 26.3.1", "known_error": "In our tests against HSE06 with spin–orbit coupling, r²SCAN's mean masses were 8% off for the electrons of 12 semiconductors and 13% off for the holes of nine, which were mostly too light."}, "notes": ["A carrier's mass is the harmonic mean over directions.", "The distance to the next band is the least at one k-point, among the states within 0.1 eV of the edge.", "Coordinates of k are in the reciprocal axes of the conventional cell.", "The remaining notes are on the crystal's structure and ground state.", "The gap in r²SCAN+rVV10 is typically 20 to 30% too narrow, by our tests."], "structure": {"cell": {"a": 8.017, "c": 12.627}, "sites": [["Rb", "4a", 0, 0, 0.25], ["Pd", "4d", 0, 0.5, 0], ["As", "4b", 0, 0.5, 0.25], ["S", "16l", 0.1426, 0.6426, 0.134]], "relaxed_in": "r²SCAN+rVV10", "starting_structure": "a calculated one from the Open Quantum Materials Database"}, "values": {"electron_mass_mₑ": 0.7, "electron_masses_by_direction_mₑ": {"in the ab plane": 1.0, "along c": 0.44}, "electron_density_of_states_mass_mₑ": 1.4, "effective_density_of_conduction_states_at_300_K_per_cm3": 4.2e+19, "conduction_bottom_at": "zone-boundary point k = (0.5, 0.5, 0)", "distance_to_the_next_conduction_band_eV": 0.39, "hole_mass_mₑ": 2.6, "hole_masses_by_direction_mₑ": {"in the ab plane": 4.2, "along c": 1.4}, "hole_density_of_states_mass_mₑ": 2.6, "effective_density_of_valence_states_at_300_K_per_cm3": 1e+20, "valence_top_at": "zone-boundary point k = (0, 0, 1)", "distance_to_the_next_valence_band_eV": 0.14}, "ground_state": {"method": "r²SCAN+rVV10", "program": "dft", "energy_above_hull_meV_per_atom": 29, "magnetic_order": "none"}, "run_times": {"this_property": ["r²SCAN+rVV10 single point with band energies (14 atoms, 3×3×3 k-mesh, bands at 18 k-points): 14 s on 4 vCPUs (Intel Xeon).", "r²SCAN+rVV10 single point with band energies, 5 runs (14 atoms, 3×3×3 k-mesh): from 13 s (bands at 58 k-points) to 21 s (bands at 248 k-points) on 16 vCPUs, summing to 82 s.", "BoltzTraP2, band interpolation and Boltzmann transport (14 atoms, 6 bands, 408 irreducible k-points): 10 s on 4 vCPUs (AMD EPYC).", "Together these used 23 vCPU-minutes."]}}